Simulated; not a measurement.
{"material": "amorphous Ti₆₁Nb₃₉ oxide", "family": "optical oxide films and glasses", "design": {"base": "Nb", "second": "Ti", "second_percent": 61, "third": null, "third_percent": 0, "fourth": null, "fourth_percent": 0}, "nominal_atomic_percent": {"Nb": 12.21, "O": 68.7, "Ti": 19.09}, "method": "One cell of this glass, which learned potentials quenched from the melt and DFT then relaxed. One cell's values scatter about the glass's. Springs kept the hot anions from pairing. So fast a quench leaves more disorder than a real glass has, and the composition may really crystallise or unmix. VASP then calculated the cells in r²SCAN+rVV10 at one k-point, without spin. A cell counts as relaxed if no force is over 0.15 eV/Å. A learned potential proposes how the ions follow a strain or a field, and directions in which it slides are pinned. That can leave one cell's modulus a fifth too high. The moduli are Voigt's averages, an upper bound. Neighbours are counted within 1.32 times the cation's usual distance to its three nearest anions, and their means are over the cations. The mean bond length averages each kind of bond's median. The formation energy is from the elements' crystals and molecules, whose runs had their own cutoff and k-meshes, with no correction. The electrons' responses are plain r²SCAN's. The spectrum is of independent electrons on a finer mesh, with the empty bands raised by HSE06's shift. Tauc's line is fitted where α is 30,000 to 200,000 per cm, and no gap is given where it ends well below the cells' lowest transitions. The index is at 633 nm, from ε∞ in a finite field, with that spectrum's dispersion.", "check_against_measurements": {"summary": "Against measurements on dense films and bulk glasses of oxides and oxynitrides, this method's mean error, and its root-mean-square error in a change, were: density 1% low and 5% (45 cases); Young's modulus 18% low and 21% (29 cases); index 1% high and 3% (34 cases); dielectric constant κ 3% low and 37% (76 cases); Tauc gap 13% low and 23% (31 cases, and 1 with no value). Over amorphous materials of all sorts, they were 1% high and 2% for 50 bond lengths, and 1% high and 13% for 53 coordination numbers. No formation energy or thermal conductivity was compared.", "properties": {"density": {"bar": "met", "least_change_taken_as_resolved": "12%"}, "Young's modulus": {"bar": "missed, with an error in a change of 21% (23% among films), against a bar of 11% and 64% for predicting no change", "least_change_taken_as_resolved": "26%"}, "refractive index": {"bar": "missed, with an error in a change of 4.1% among films, against a bar of 3.5% and 19% for predicting no change", "least_change_taken_as_resolved": "7%"}, "dielectric constant κ": {"bar": "missed, with an error in a change of 37% (45% among films), against a bar of 15% and 90% for predicting no change", "least_change_taken_as_resolved": "57%"}, "Tauc gap": {"bar": "missed, with an error in a change of 23%, against a bar of 9% and 39% for predicting no change", "least_change_taken_as_resolved": "26%"}, "mean bond length": {"bar": "missed, with an error in a change of 2.7% among films, against a bar of 2% and 22% for predicting no change", "least_change_taken_as_resolved": "4%"}, "mean coordination number": {"bar": "missed, with an error in a change of 13% (15% among films), against a bar of 10% and 69% for predicting no change", "least_change_taken_as_resolved": "17%"}}}, "atoms_in_the_cell": {"Nb": 12, "O": 68, "Ti": 19}, "density_g_per_cm3": 4.286, "youngs_modulus_gpa": 103.17, "mean_coordination": 5.645, "mean_bond_length_angstrom": 1.954, "formation_energy_ev_per_atom": -3.109, "static_dielectric_constant": 31.529, "refractive_index": 2.373, "tauc_gap_ev": 4.041, "bulk_modulus_gpa": 71.062, "shear_modulus_gpa": 41.005, "electronic_dielectric_constant": 5.296, "hse06_gap_between_levels_at_gamma_ev": 4.192, "failures": [], "structure_from_the_learned_potential": {"cubic_cell_side_angstrom": 10.679, "positions_angstrom": {"Nb": [[8.751, 9.86, 8.706], [8.73, 4.906, 8.458], [7.331, 5.526, 3.456], [4.471, 1.105, 8.242], [0.619, 8.036, 10.41], [2.584, 3.647, 1.265], [3.365, 10.04, 0.369], [1.625, 5.05, 8.554], [0.197, 10.286, 5.693], [7.446, 2.208, 10.132], [1.033, 7.311, 5.596], [6.25, 8.953, 4.025]], "O": [[5.927, 6.515, 8.933], [0.366, 6.353, 0.899], [0.849, 6.026, 4.089], [1.206, 3.349, 7.901], [3.95, 8.666, 9.962], [7.437, 3.556, 8.79], [2.794, 4.323, 5.35], [7.282, 1.229, 1.695], [1.46, 0.263, 4.349], [8.753, 5.43, 2.221], [2.4, 2.791, 3.096], [1.833, 9.067, 6.238], [3.694, 2.668, 7.684], [0.826, 6.129, 7.02], [4.878, 1.386, 3.059], [0.41, 4.063, 2.062], [8.148, 0.111, 10.361], [9.696, 8.36, 9.574], [7.022, 8.303, 0.067], [3.384, 1.683, 5.344], [5.868, 0.801, 7.003], [10.407, 5.121, 9.389], [2.677, 5.395, 2.354], [6.688, 3.404, 0.572], [9.547, 1.163, 5.929], [7.428, 2.723, 5.808], [2.501, 10.553, 2.135], [3.148, 7.167, 5.489], [8.196, 5.624, 10.313], [3.353, 5.515, 8.01], [1.188, 1.164, 6.756], [8.346, 1.106, 8.078], [5.817, 8.509, 5.835], [1.908, 7.071, 9.387], [3.612, 10.323, 7.474], [7.489, 8.962, 7.816], [10.574, 1.182, 9.404], [4.865, 5.745, 3.787], [10.167, 0.495, 1.782], [6.508, 3.781, 3.34], [10.209, 8.363, 5.742], [8.117, 6.295, 7.466], [4.344, 3.243, 1.25], [1.49, 9.642, 10.372], [8.62, 4.886, 4.762], [7.277, 0.057, 4.609], [9.866, 10.137, 3.989], [9.338, 3.029, 0.226], [5.911, 1.353, 9.571], [5.155, 10.26, 1.038], [7.56, 9.482, 2.521], [0.291, 8.55, 1.642], [2.21, 4.56, 10.316], [1.635, 2.133, 0.596], [5.098, 8.209, 2.812], [5.743, 5.779, 6.302], [9.512, 3.519, 7.242], [2.863, 7.752, 1.644], [6.335, 6.165, 1.822], [8.938, 2.226, 3.63], [4.581, 6.284, 0.228], [3.46, 0.786, 9.917], [0.465, 3.256, 5.079], [4.499, 7.88, 7.632], [10.231, 10.127, 7.582], [4.242, 9.907, 4.604], [7.274, 7.327, 4.137], [1.342, 8.416, 3.757]], "Ti": [[8.539, 0.593, 3.114], [3.395, 0.717, 3.805], [1.396, 4.124, 3.839], [5.918, 2.592, 2.156], [6.36, 7.211, 7.232], [7.475, 1.057, 6.265], [4.147, 5.641, 5.424], [6.902, 9.94, 0.899], [3.958, 6.972, 9.19], [10.607, 1.697, 0.434], [6.637, 6.543, 0.016], [2.345, 2.681, 6.347], [1.373, 7.063, 2.455], [0.75, 10.008, 2.784], [9.873, 4.887, 0.91], [4.344, 6.591, 2.086], [3.781, 8.992, 6.245], [9.144, 3.23, 5.22], [10.349, 1.784, 7.682]]}}, "structure_relaxed_by_dft": {"cubic_cell_side_angstrom": 10.644, "positions_angstrom": {"Nb": [[8.797, 9.805, 8.696], [8.605, 4.804, 8.367], [7.432, 5.503, 3.36], [4.658, 0.794, 8.46], [0.655, 8.023, 10.377], [2.496, 3.635, 1.25], [3.372, 9.922, 0.53], [1.661, 5.105, 8.494], [0.221, 10.351, 5.708], [7.523, 1.977, 10.01], [1.004, 7.385, 5.608], [6.148, 8.912, 3.855]], "O": [[5.928, 6.556, 8.869], [0.306, 6.332, 0.859], [0.805, 6.036, 4.166], [1.301, 3.419, 7.776], [3.973, 8.693, 9.884], [7.366, 3.447, 8.707], [2.834, 4.215, 5.591], [7.232, 1.235, 1.557], [1.428, 0.358, 4.346], [8.821, 5.507, 2.169], [2.323, 2.831, 3.136], [1.847, 9.132, 6.203], [3.911, 2.451, 7.972], [0.812, 6.199, 7.033], [4.687, 1.5, 2.779], [0.301, 3.749, 1.435], [8.497, 10.628, 10.41], [9.766, 8.235, 9.385], [7.03, 8.265, 0.049], [3.545, 1.705, 5.333], [5.925, 0.714, 7.074], [10.316, 5.011, 9.34], [2.348, 5.345, 2.389], [6.029, 2.827, 0.04], [9.527, 1.209, 5.951], [7.346, 2.703, 5.815], [2.43, 10.45, 2.197], [3.107, 7.197, 5.504], [8.075, 5.522, 10.264], [3.388, 5.528, 7.891], [1.297, 1.216, 6.756], [8.324, 1.126, 8.15], [5.832, 8.56, 5.713], [1.963, 7.041, 9.376], [3.609, 10.27, 7.523], [7.529, 8.927, 7.731], [10.625, 1.694, 9.465], [4.533, 5.533, 3.836], [10.183, 0.653, 1.82], [6.622, 3.781, 3.044], [10.154, 8.476, 5.845], [8.084, 6.25, 7.409], [4.316, 3.865, 1.501], [1.531, 9.621, 10.331], [8.514, 4.899, 4.797], [7.211, 0.124, 4.543], [9.8, 10.163, 3.992], [8.935, 2.984, 0.261], [6.198, 0.412, 9.702], [5.107, 9.924, 1.35], [7.488, 9.494, 2.442], [0.194, 8.561, 1.617], [2.234, 4.515, 10.223], [1.829, 1.972, 0.678], [4.891, 7.917, 2.935], [5.809, 5.859, 6.188], [9.514, 3.537, 7.177], [2.745, 7.655, 1.598], [6.208, 6.069, 1.81], [8.807, 2.231, 3.613], [4.534, 6.316, 0.172], [3.688, 0.779, 10.196], [0.32, 3.396, 4.889], [4.552, 7.906, 7.534], [10.33, 10.311, 7.709], [4.2, 9.931, 4.509], [7.22, 7.328, 3.974], [1.238, 8.416, 3.76]], "Ti": [[8.418, 0.593, 3.07], [3.331, 0.815, 3.773], [1.658, 4.217, 4.115], [5.775, 2.662, 1.92], [6.42, 7.303, 7.166], [7.471, 1.047, 6.23], [4.14, 5.656, 5.562], [6.819, 9.955, 0.748], [3.997, 7.017, 9.129], [10.64, 1.998, 0.644], [6.54, 6.535, 0.018], [2.667, 2.522, 6.638], [1.251, 7.051, 2.47], [0.648, 10.013, 2.774], [9.728, 4.938, 0.634], [4.239, 6.368, 2.104], [3.805, 8.998, 6.158], [9.102, 3.225, 5.163], [10.424, 1.877, 7.716]]}}, "run_times": ["melt and quench on the learned potential PET-MAD-S 1.6 (with VASP's single points, to correct its pressure), 6 runs (99 atoms): 5,924 to 7,770 s each on 4 vCPUs (AMD EPYC).", "r²SCAN+rVV10 relaxation in VASP, 6 runs (99 atoms): 345 to 3,491 s each on 16 vCPUs (AMD EPYC, Intel Xeon).", "r²SCAN response to a field in VASP, 4 runs (99 atoms): 1,299 to 3,064 s each on 16 vCPUs (AMD EPYC, Intel Xeon).", "r²SCAN+rVV10 force constants in VASP, 4 runs (99 atoms): 903 to 1,934 s each on 16 vCPUs (AMD EPYC, Intel Xeon).", "r²SCAN+rVV10 elastic constants in VASP, 6 runs (99 atoms): 1,286 to 4,042 s each on 16 vCPUs (AMD EPYC, Intel Xeon).", "HSE06 levels in VASP, 4 runs (99 atoms): 243 to 358 s each on 16 vCPUs (AMD EPYC, Intel Xeon).", "r²SCAN optical spectrum in VASP, 4 runs (99 atoms): 573 to 995 s each on 16 vCPUs (AMD EPYC, Intel Xeon)."]}